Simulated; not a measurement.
{"formula": "SrMn2As2", "space_group": "P-3m1", "property": "sound speeds, the Debye temperature, and rough estimates of the thermal conductivity", "method": {"name": "Christoffel's equation for sound, starting from the crystal as relaxed in BEEF-vdW", "program": "VASP 6.6.1", "run_in": "BEEF-vdW", "by_quantity": ["Debye temperature, longitudinal speed of sound, transverse speed of sound: BEEF-vdW, from the elastic constants"], "in_general": "The elastic constants, from strained cells in the ground state's own method, give the speeds and the Debye temperature. Cahill's model gives the conductivity of a glass, and Slack's formula a rough one for the crystal, with no scattering calculated and the anharmonicity guessed from Poisson's ratio. In our test on 51 measured crystals, with r²SCAN's elastic constants, Slack's was typically off by a factor of 2.6, either way. The ground state's own program gives the stresses. Our own scripts fit the elastic constants to them, and apply the published formulas."}, "values": {"longitudinal_sound_speed_of_a_polycrystal_in_km/s": 4.32, "shear_sound_speed_of_a_polycrystal_in_km/s": 2.59, "Debye_mean_of_the_sound_speeds_in_km/s": 2.85, "highest_sound_speed_in_any_direction_in_km/s": 4.59, "lowest_sound_speed_in_any_direction_in_km/s": 2.25, "acoustic_impedance_of_a_polycrystal_in_MRayl": 21.2, "Debye_temperature_from_the_elastic_constants_in_K": 297, "least_lattice_thermal_conductivity_at_300_K_by_Cahill's_model_in_W/(m_K)": 0.61, "lattice_thermal_conductivity_at_300_K_by_Slack's_formula_in_W/(m_K)": 10.5}, "structure": {"cell": {"a": 4.308, "c": 7.308}, "sites": [["Sr", "1a", 0, 0, 0], ["Mn", "2d", "1/3", "2/3", 0.387], ["As", "2d", "1/3", "2/3", 0.7279]], "relaxed_in": "BEEF-vdW", "starting_structure": "a calculated one from the Materials Project"}, "notes_on_the_results": {"notes": ["Sound, from the elastic constants by VASP's BEEF-vdW: in a polycrystal 4.32 km/s lengthwise and 2.59 in shear, from a bulk modulus of 47.5 GPa, a shear modulus of 33.0 GPa and a density of 4.91 g/cm³. Its acoustic impedance is 21.2 MRayl.", "The three waves' speeds in km/s are 4.27, 2.92 and 2.25 along a; 4.48, 2.69 and 2.69 along c. Over all directions they range from 2.25 to 4.59.", "Debye temperature: 297 K, from a mean speed of 2.85 km/s, which is over the single crystal's directions and weights the slowest waves most.", "Cahill's model gives 0.61 W/(m K) at 300 K for the conductivity that its lattice would have as a glass, which is roughly the least that it could have.", "Slack's formula gives 10 W/(m K) at 300 K, for 5 atoms in the primitive cell and a Grüneisen parameter of 1.36, which is only guessed from Poisson's ratio, 0.22. No scattering of phonons was calculated."]}, "run_times": {"this_calculation": ["The learned potential PET-OMat, finite-difference Hessian to precondition DFT's relaxation, 5 runs (5 atoms): 9 to 12 s each on 4 vCPUs (AMD EPYC), summing to 53 s.", "VASP, BEEF-vdW relaxation in a fixed cell for the elastic constants, 5 runs (5 atoms, 2,560 k-points, spin-polarised): from 13 min (2 steps) to 2.2 h (4 steps) on 16 vCPUs (AMD EPYC), summing to 5.6 h.", "Together these used 89 vCPU-hours."]}}